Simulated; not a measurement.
{"formula": "PrOF", "space_group": "R-3m", "property": "electric field gradients and quadrupole couplings", "method": {"name": "r²SCAN", "program": "our DFT code", "known_error": "In our tests on 74 crystals, 83 quadrupole couplings of various elements lay typically 10% from the measured ones, and within 25% four times in five, though small ones can be far off."}, "notes": ["The gradients are for atoms at rest. Vzz is the tensor's principal value of largest size. A coupling is the size of eQVzz/h, for the isotope's tabulated quadrupole moment Q (Stone, IAEA, INDC(NDS)-0833, 2021).", "Any hyperfine field from the 4f moments of Pr is left out.", "The remaining notes are on the crystal's structure and ground state.", "Pr is calculated as trivalent, with its 4f electrons held in the core, so their moment and levels are left out. Its PAW file is pslibrary's, regenerated with an added f projector that was set by agreement with VASP.", "Pr's filled 4f level can really lie above the anions' bands, and narrow the gap greatly.", "The gap in r²SCAN is usually too narrow, unless a real 4f level lies inside it."], "values": {"sites": {"Pr": {"Vzz_1e21_V_per_m2": null}, "O": {"Vzz_1e21_V_per_m2": -0.34, "asymmetry": 0.0, "Vzz_axis": "along c (towards a neighbouring Pr)", "isotope": "17O", "quadrupole_coupling_size_MHz": 0.213, "highest_NQR_line_MHz": 0.064}, "F": {"Vzz_1e21_V_per_m2": 0.72, "asymmetry": 0.0}}}, "structure": {"cell": {"a": 4.009, "c": 19.956}, "sites": [["Pr", "6c", 0, 0, 0.2421], ["O", "6c", 0, 0, 0.1217], ["F", "6c", 0, 0, 0.3698]], "relaxed_in": "r²SCAN", "starting_structure": "a calculated one from the Materials Project"}, "ground_state": {"method": "r²SCAN", "program": "our DFT code", "energy_above_hull_meV_per_atom": 0, "magnetic_order_without_4f_moments": "none"}, "notes_on_the_results": {"notes": ["In 10²¹ V/m², Vzz comes out as +1.6 (asymmetry 0.00) at Pr. That isn't given as a value, since the 4f electrons are frozen as a round shell, which leaves out their own gradient.", "By Löwdin's projections, O's p orbital along the axis of Vzz holds 1.68 electrons, and the two across it 1.66 each on average. These counts move charge from anions to cations, so they compare only between sites with like neighbours, and to about 0.03 electron. In our tests an imbalance of under 0.2 electron followed the gradient poorly."]}, "run_times": {"this_property": ["Our DFT code, r²SCAN single point with electric field gradients (6 atoms, 500 k-points): 7 s on 4 vCPUs (Intel Xeon).", "Our DFT code, r²SCAN single point (6 atoms, 500 k-points): 6 s on 4 vCPUs (Intel Xeon).", "Together these used 52 vCPU-seconds."]}}